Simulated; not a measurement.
{"property": "formation energy and charge levels of a defect in a 2D semiconductor or insulator", "host": "monolayer MoTe₂ (2H)", "formula": "MoTe2", "defect": "an adatom of O", "symbol": "O_ad", "series": ["Adatoms on monolayer MoTe₂, with what is put in changing", "Monolayers with O as an adatom, with the host changing"], "method": "Plane-wave PAW DFT in our DFT code, on a free-standing monolayer that repeats only in its plane, with no symmetry and no vibrations. r²SCAN+rVV10 made 97 rough relaxations in a cell of 36 sites at one k-point, from different sites, remade bonds, random moves and net spins, and from the lowest neutral shapes among 120 relaxations in the learned potential PET-MAD and in another. r²SCAN+rVV10 relaxed the lowest few at each charge in the main cell of 108 sites at Γ, and HSE06, which has no dispersion here, relaxed the lowest few of those, and each charge's shape at the next. r²SCAN+rVV10 also tried HSE06's lowest. rev-vdW-DF2 relaxed only r²SCAN+rVV10's lowest, or failing that HSE06's. Each of these three functionals has its own lattice, which is held. Forces were brought under 0.025 eV/Å. The charges from −2 to +2 were tried. The screened hybrid is a single point on HSE06's structure. It is r²SCAN with a share of exact exchange that follows the sheet's calculated screening, from 5% at short range to 100% at long range. Spin–orbit coupling is only in the values that name it, which are single points with any moment along the normal. Each listed charge's lowest state in the main cell was tested by our DFT code's search for lower electronic states. A charged cell is corrected to a lone defect by our own form of the dielectric-slab correction (after Komsa and others, Phys. Rev. X 4, 031044), with r²SCAN+rVV10's static polarisabilities and the far atoms' potentials.", "lab_check_and_known_error": "This kind missed its lab check for levels, sites and ionisation energies, and passed it for the type of doping. The levels were measured by tunnelling in Mo and W dichalcogenides on substrates, while these sheets are free, and are themselves uncertain by 0.1 to 0.35 eV. With spin–orbit shifts added, HSE06's one-electron levels missed 21 measured depths by 0.30 eV on average (14% of the gap, against a mark of 10%), mostly by being shallower, and ordered 87% of clearly different pairs rightly. Its charge transition levels missed 12 by 0.29 eV (15%), the screened hybrid's by 0.27 (14%), and both ordered only 55% rightly. HSE06 had the measured type of doping in 24 of 26 cases, and the site, shape or spin in 10 of 14, some of them measured on thicker crystals, and two hosts' ionisation energies missed by 3% on average. Before doubtful measurements were set aside those were 25 of 29, 10 of 15 and, for three hosts, 6%. No formation energy was checked against a measurement. In r²SCAN+rVV10, and mostly in Mo and W dichalcogenides, a cell about twice as large moved formation energies and levels by 0.02 eV on average (under 1% of the mean energy or gap), though a shallow carrier's can move by 0.2. In that functional VASP repeated 49 formation energies to 0.02 eV on average (0.7% of their mean size), and 99 levels to under 0.01 eV (0.3% of the gap). In 59 cases from across this kind, a search with three times the starts found an HSE06 state that was over 0.1 eV lower (4% of a typical gap) at 10 of 195 charges, by up to 0.85 eV, though at none in a Mo or W dichalcogenide.", "definitions": "A defect counts as named while its guests stay near their sites and no other atom leaves its own by most of a bond. Other defects of the same atoms, such as swaps, weren't searched in full. Charge transition levels are thermodynamic, between the lowest shapes and spins found at each charge, and include the weakly screened energy of charging a sheet in vacuum. Of the band gaps, only the screened hybrid's and G₀W₀'s have that energy too, so a level just beyond another method's edge (a negative depth) can be inside a free sheet's gap. The screened hybrid's depths can be a few tenths of an eV too large, as its gap is mostly wider than G₀W₀'s and lacks spin–orbit coupling. A substrate or a dielectric would narrow the gap, and make donors and acceptors shallower. A carrier spreads over the cell if its mean weight on the outer half of the atoms is over 60% of that on all. A charge that is only such a carrier isn't counted, and a method that doesn't hold a charge has no value for its levels. A defect that is positive at mid-gap acts as a donor, and one that is negative as an acceptor, while a neutral one may still be a deep trap. There two charges are given where a level lies within 0.1 eV, and a neutral defect's spread carrier counts as given up. The screening length is 2π times the in-plane polarisability. One-electron levels are Kohn–Sham eigenvalues above that method's valence band, aligned by the far atoms with no charge correction. They're among the ten bands on either side of the last filled one, less those that spread over the cell. Without spin or spin–orbit coupling each holds two electrons. HSE06's solid reservoirs have r²SCAN+rVV10's cells, which are scaled to its own minimum unless they hold layers, chains or molecules. In a limit that is rich in one of the host's elements, the monolayer sets the other's, and no further compound is considered. A method in which the monolayer is unstable against its elements has no such limits. Heights count from the bent sheet, and nearest atoms are in Å from the defect's middle, with z along the normal. Moments are Hirshfeld's. A small v is a vacancy.", "notes": ["In HSE06 and r²SCAN+rVV10 neutral O_ad is metastable, since the same atoms are lower as another defect, which is described at the end. No barrier between them was calculated, and no other neutral value is of that form.", "O_ad(-1) has opposed moments in HSE06, which favours them, so it may be a broken-symmetry stand-in for the true spin state. Its largest moment is 0.7 μB there, and 0.6 in r²SCAN+rVV10.", "In HSE06 the level to the charge +2 lies well inside the valence band, and isn't listed.", "In HSE06 the level to the charge +1 lies well inside the valence band, and isn't listed.", "In HSE06 the level to the charge -2 lies well inside the conduction band, and isn't listed.", "In HSE06 and the screened hybrid the charge -1 is stable over less than 0.15 eV, which is within the method's error."], "host_values": {"lattice_constants_Å": {"HSE06": [3.512], "r²SCAN+rVV10": [3.54], "rev-vdW-DF2": [3.538]}, "bonds_in_HSE06_Å": {"Mo–Te": [2.7]}, "band_gap_eV": {"HSE06": 1.57, "screened hybrid": 1.9, "r²SCAN+rVV10": 1.17, "rev-vdW-DF2": 1.11, "r²SCAN+rVV10 with spin–orbit coupling": 1.04, "G₀W₀ from r²SCAN, on HSE06's structure": 1.67}, "valence_band_from_the_vacuum_eV": {"HSE06": -5.22, "screened hybrid": -5.4, "r²SCAN+rVV10": -5.08, "rev-vdW-DF2": -5.08, "r²SCAN+rVV10 with spin–orbit coupling": -4.95}, "static_screening_length_in_r²SCAN+rVV10_Å": 67.6, "carriers_trapped_by_the_perfect_sheet": {"about": "In the same cells and methods, the sheet with no defect was searched for a pair of holes or of electrons that traps itself, from joined atoms and broken bonds, and in HSE06 for a single carrier, from a few distortions. A positive depth means that they are lower trapped than in the band, and a negative one that the state is metastable. No barrier to trapping was calculated, and none of this was checked against a measurement.", "states": [{"carriers": "an electron", "structure_in_HSE06": "No bond is made or broken. The largest moment is 0.78 μB, on Mo.", "transition": "(0/-1)", "below_the_conduction_band_eV": {"HSE06": -0.06, "screened hybrid": 0.02}}, {"carriers": "two electrons", "structure_in_HSE06": "No bond is made or broken. The largest moment is 0.80 μB, on Mo.", "transition": "(0/-2)", "below_the_conduction_band_eV": {"HSE06": -0.33, "screened hybrid": -0.24}}]}, "formation_energy_eV_per_formula_unit": {"HSE06": -1.0, "r²SCAN+rVV10": -0.66, "rev-vdW-DF2": -0.53}}, "formation_energy_when_neutral_eV": {"caution": "Some of these results are doubtful; see the notes after them.", "from O₂ gas": {"HSE06": 0.34, "r²SCAN+rVV10": 0.08, "rev-vdW-DF2": 0.02}, "notes_on_the_results": {"caution": ["At the charge 0 the same atoms were 0.5 eV lower as another defect, in HSE06, which isn't counted."]}}, "energy_released_as_the_free_neutral_atom_joins_the_sheet_eV": {"HSE06": 2.38, "r²SCAN+rVV10": 2.75, "rev-vdW-DF2": 3.07}, "charge_with_the_Fermi_level_at_mid_gap": {"HSE06": "0", "screened hybrid": "0", "r²SCAN+rVV10": "0", "rev-vdW-DF2": "0"}, "charges_stable_within_the_gap": {"HSE06": [0, -1], "screened hybrid": [0, -1]}, "charge_transition_levels": [{"transition": "(0/-1)", "caution": "Some of these results are doubtful; see the notes after them.", "from_the_vacuum_eV": {"HSE06": -3.73, "screened hybrid": -3.66, "r²SCAN+rVV10": -3.72, "r²SCAN+rVV10 with spin–orbit coupling": -3.71}, "above_the_valence_band_eV": {"HSE06": 1.49, "screened hybrid": 1.74, "r²SCAN+rVV10": 1.35, "r²SCAN+rVV10 with spin–orbit coupling": 1.23}, "below_the_conduction_band_eV": {"HSE06": 0.08, "screened hybrid": 0.17, "r²SCAN+rVV10": -0.18, "r²SCAN+rVV10 with spin–orbit coupling": -0.2}, "notes_on_the_results": {"caution": ["In HSE06 and the screened hybrid the perfect sheet's own level for trapped electrons is deeper than this one or within 0.2 eV of it, so in this step the defect holds them little better, if at all. At the charge 0 the same atoms were 0.5 eV lower as another defect, in HSE06, which isn't counted. At the charge -1 the same atoms were 0.8 eV lower as another defect, in r²SCAN+rVV10's rough search, which isn't counted."]}}], "agreement_of_the_methods": "HSE06, r²SCAN+rVV10 and rev-vdW-DF2 agree on the sign of the formation energy from the elements, and span 0.32 eV, or 94% of the largest. HSE06, screened hybrid, r²SCAN+rVV10 and rev-vdW-DF2 agree on its charge at mid-gap. From the vacuum, the 3 functionals' (0/-1) levels span 0.07 eV, or 4% of HSE06's gap.", "states": [{"charge": 0, "method": "HSE06", "net_spin_μB": 0, "structure": "One O lies 1.60 Å beyond the sheet's outer plane of atoms, in line with a site of Te along the normal, with 1 Te at 1.82 Å.", "Bader_charges_e": ["O -1.07"], "one_electron_levels_in_the_gap_eV": {"HSE06": [], "r²SCAN+rVV10 with spin–orbit coupling": []}, "nearest_atoms": ["O 0.00 0.00 3.37", "Te 0.00 0.00 1.55", "Te -1.76 -3.05 1.80", "Te -3.52 0.00 1.80", "Te 1.76 -3.05 1.80", "Te 3.52 0.00 1.80", "Te -1.76 3.05 1.80", "Te 1.76 3.05 1.80", "Mo 0.00 -2.14 -0.03", "Mo -1.85 1.07 -0.03", "Mo 1.85 1.07 -0.03"], "next_states_found": [{"higher_by_eV": {"HSE06": 0.42}, "net_spin_μB": 0, "structure": "One O lies 0.11 Å beyond the sheet's outer plane of atoms, bridging two atoms, with 1 Te at 1.89 Å and 1 Mo at 2.07 Å. Of the host's atoms, these have drawn apart: Mo–Te from 2.70 to 3.46 Å."}]}, {"charge": -1, "method": "HSE06", "net_spin_μB": 1, "structure": "One O lies 1.55 Å beyond the sheet's outer plane of atoms, in line with a site of Te along the normal, with 1 Te at 1.82 Å.", "largest_moments_μB": ["Mo 0.74", "Mo 0.73", "Mo -0.43", "Mo -0.09", "Mo -0.09", "Mo 0.07", "Mo -0.07"], "Bader_charges_e": ["O -1.10"], "one_electron_levels_in_the_gap_eV": {"HSE06": ["0.66: up, filled, 71% on Mo, 28% on Te", "0.21: down, filled, 69% on Mo, 30% on Te"], "r²SCAN+rVV10 with spin–orbit coupling": ["0.11: filled", "0.74: filled"]}, "charge_correction_eV": 0.72, "nearest_atoms": ["O 0.00 0.00 3.32", "Te 0.06 -0.04 1.50", "Te -1.74 3.03 1.80", "Te -3.49 -0.01 1.80", "Te 3.53 -0.01 1.78", "Te 1.78 -3.05 1.78", "Te 1.78 3.11 1.85", "Te -1.81 -3.10 1.85", "Mo -1.84 1.06 -0.03", "Mo 1.89 1.20 -0.02", "Mo -0.10 -2.25 -0.01"], "next_states_found": [{"higher_by_eV": {"HSE06": 0.21}, "net_spin_μB": 1, "structure": "One O lies 0.03 Å beyond the sheet's outer plane of atoms, bridging two atoms, with 1 Te at 1.89 Å and 1 Mo at 2.05 Å. Of the host's atoms, these have drawn apart: Mo–Te from 2.70 to 3.52 Å. The sheet bends by 0.1 Å across the cell."}]}], "lowest_neutral_shapes_of_the_search": [{"method": "r²SCAN+rVV10, roughly, in the small cell", "above_the_lowest_eV": 0.0, "net_spin_μB": 0, "structure": "One O lies 1.61 Å beyond the sheet's outer plane of atoms, in line with a site of Te along the normal, with 1 Te at 1.82 Å."}, {"method": "r²SCAN+rVV10, roughly, in the small cell", "above_the_lowest_eV": 0.39, "net_spin_μB": 0, "structure": "One O lies 0.10 Å beyond the sheet's outer plane of atoms, bridging two atoms, with 1 Te at 1.91 Å and 1 Mo at 2.08 Å. Of the host's atoms, these have drawn together: Te–Te from 3.54 to 3.17 Å (×2). Of the host's atoms, these have drawn apart: Mo–Te from 2.72 to 3.48 Å."}], "the_same_neutral_atoms_as_another_defect": {"lower_by_eV": {"HSE06": 0.51, "r²SCAN+rVV10": 0.77}, "method": "HSE06", "net_spin_μB": 0, "structure": "One O lies in the sheet's middle plane, in a hollow, with 3 Mo at 2.07 Å."}, "run_times": ["r²SCAN+rVV10 single point in our DFT code (36 atoms): 14 s on 4 vCPUs (AMD EPYC).", "r²SCAN+rVV10 rough relaxations of the search, up to eight in turn, in our DFT code, 19 runs (37 atoms): 59 to 1,958 s each on 4 vCPUs (AMD EPYC, Intel Xeon).", "relaxations with a learned potential, and not DFT (37 atoms): 7 s on one shared H100.", "relaxations with the learned potential PET-MAD, and not DFT (37 atoms): 110 s on 16 vCPUs (AMD EPYC).", "r²SCAN+rVV10 single point in our DFT code, 7 runs (108 to 109 atoms): 46 to 176 s each on 16 vCPUs (AMD EPYC).", "r²SCAN+rVV10 relaxation in our DFT code, 19 runs (109 atoms): 84 to 548 s each on 16 vCPUs (AMD EPYC, Intel Xeon).", "HSE06 single point in our DFT code (108 atoms): 408 s on 16 vCPUs (AMD EPYC).", "HSE06 relaxation in our DFT code, 12 runs (109 atoms): 244 to 3,382 s each on 16 vCPUs (AMD EPYC, Intel Xeon).", "HSE06 relaxation in our DFT code, 8 runs (109 atoms): 27 to 64 s each on one H100.", "r²SCAN+rVV10 search for a lower electronic state in our DFT code, in which at least one calculation stopped for want of memory, 4 runs (109 atoms): 196 to 1,646 s each on 16 vCPUs (AMD EPYC, Intel Xeon).", "r²SCAN+rVV10 search for a lower electronic state in our DFT code (109 atoms): 476 s on 60 vCPUs (Intel Xeon).", "HSE06 search for a lower electronic state in our DFT code, in which at least one calculation stopped for want of memory (109 atoms): 1,126 s on 16 vCPUs (AMD EPYC).", "HSE06 search for a lower electronic state in our DFT code (109 atoms): 2,783 s on 60 vCPUs (Intel Xeon).", "HSE06 search for a lower electronic state in our DFT code, 2 runs (109 atoms): 90 to 135 s each on one H100.", "r²SCAN+rVV10 search for a lower electronic state in our DFT code, 3 runs (109 atoms): 49 to 97 s each on one H100.", "screened hybrid single point in our DFT code (108 atoms): 43 s on one H200.", "screened hybrid single point with a search for a lower electronic state in our DFT code, 2 runs (109 atoms): 87 to 206 s each on one H100.", "rev-vdW-DF2 single point in our DFT code (108 atoms): 52 s on 16 vCPUs (AMD EPYC).", "rev-vdW-DF2 relaxation with a search for a lower electronic state in our DFT code, 5 runs (109 atoms): 94 to 1,109 s each on 16 vCPUs (AMD EPYC, Intel Xeon).", "r²SCAN+rVV10 spin–orbit single point in our DFT code (108 atoms): 17 s on one H100.", "r²SCAN+rVV10 spin–orbit single point with a search for a lower electronic state in our DFT code, 3 runs (109 atoms): 35 to 95 s each on one H100.", "HSE06 search for a lower electronic state in our DFT code, 3 runs (109 atoms): 73 to 102 s each on one H200.", "r²SCAN+rVV10 search for a lower electronic state in our DFT code, 5 runs (109 atoms): 408 to 1,012 s each on 16 vCPUs (AMD EPYC, Intel Xeon).", "screened hybrid single point with a search for a lower electronic state in our DFT code, 3 runs (109 atoms): 59 to 203 s each on one H200.", "r²SCAN+rVV10 spin–orbit single point with a search for a lower electronic state in our DFT code, 2 runs (109 atoms): 28 to 69 s each on one H200."]}